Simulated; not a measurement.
{"formula": "Zr2SnC", "space_group": "P6_3/mmc", "property": "the elastic constants, and the bulk, shear and Young's moduli", "method": {"name": "small strains, starting from the crystal as relaxed in r²SCAN", "program": "our DFT code", "run_in": "r²SCAN", "as_run": ["Our DFT code strained the relaxed crystal, in r²SCAN."], "in_general": "The cell is strained slightly along each independent direction, its atoms are relaxed, and the elastic constants are read from the stresses, in the ground state's own method and magnetic order. The moduli are Hill's means for a dense polycrystal at 0 K. They say how a perfect crystal gives at first, and nothing of when it yields or breaks. Our DFT code, VASP or ABINIT gives the forces and stresses, and our own scripts fit the constants to them. Outside our DFT code they also relax the atoms, and they correct VASP's stress for its cutoff."}, "notes": ["Our DFT code strained the relaxed crystal, in r²SCAN."], "structure": {"cell": {"a": 3.375, "c": 14.659}, "sites": [["Zr", "4f", "1/3", "2/3", 0.5851], ["Sn", "2c", "1/3", "2/3", 0.25], ["C", "2a", 0, 0, 0]], "relaxed_in": "r²SCAN", "starting_structure": "a calculated one from the Materials Project"}, "values": {"bulk_modulus_in_GPa": 137, "shear_modulus_in_GPa": 87, "Young's_modulus_in_GPa": 215}, "notes_on_the_results": {"notes": ["Elastic constants in GPa (atoms relaxed under strains of about 2%, x along a and y in the plane of a and b): C₁₁ = 241, C₁₂ = 68.9, C₁₃ = 91.6, C₃₃ = 247, C₄₄ = 95.4.", "A polycrystal, by Hill's mean: bulk modulus 137 GPa, shear modulus 86.7 GPa, Young's modulus 215 GPa, Poisson's ratio 0.24."]}, "run_times": {"this_calculation": ["Our DFT code, r²SCAN relaxation in a fixed cell for the elastic constants, 2 runs (8 atoms, 2,000 k-points): 76 s (3 steps) and 2.0 min (4 steps) on 4 vCPUs (Intel Xeon).", "Our DFT code, r²SCAN relaxation in a fixed cell for the elastic constants, 2 runs (8 atoms, 2,000 k-points): 95 s (4 steps) and 2.5 min (5 steps) on 16 vCPUs (Intel Xeon).", "Together these used 78 vCPU-minutes."]}}